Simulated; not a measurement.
{"formula": "C2H4K2N2O5", "space_group": "P2_1/c", "property": "effective masses", "method": {"name": "r²SCAN+rVV10 without spin–orbit coupling or phonons, as the bare bands' conductivity masses, averaged over each edge's carriers at 300 K", "program": "The DFT code and BoltzTraP2 26.3.1"}, "notes": ["The layers lie in the bc plane.", "A carrier's mass is the harmonic mean over directions.", "The distance to the next band is the least at one k-point, among the states within 0.1 eV of the edge.", "Coordinates of k are in the reciprocal axes of the conventional cell.", "The remaining notes are on the crystal's structure and ground state.", "The gap in r²SCAN+rVV10 is typically 20 to 30% too narrow, by our tests."], "caution": "Some of these results are doubtful; see the notes after them.", "structure": {"cell": {"a": 7.73, "b": 13.367, "c": 7.045, "beta": 109.96}, "sites": [["K", "4e", 0.1192, 0.0286, 0.3225], ["K", "4e", 0.1868, 0.7376, 0.22], ["C", "4e", 0.1841, 0.1896, 0.7397], ["C", "4e", 0.3493, 0.1236, 0.8556], ["O", "4e", 0.0381, 0.1482, 0.6319], ["O", "4e", 0.1916, 0.595, 0.5137], ["O", "4e", 0.2086, 0.2176, 0.2639], ["O", "4e", 0.2665, 0.5366, 0.2054], ["O", "4e", 0.4444, 0.6596, 0.0305], ["N", "4e", 0.2594, 0.5067, 0.5222], ["N", "4e", 0.2959, 0.0199, 0.8635], ["H", "4e", 0.4089, 0.1508, 1.0101], ["H", "4e", 0.4176, 0.6055, 0.1094], ["H", "4e", 0.4524, 0.1261, 0.7814], ["H", "4e", 0.4279, 0.1806, 0.3941]], "relaxed_in": "r²SCAN+rVV10", "starting_structure": "a measured one from the Crystallography Open Database"}, "values": {"electron_mass_mₑ": 11, "electron_masses_by_direction_mₑ": {"along b": 9.1, "at 17° from c": 9.6, "at 17° from the normal to the bc plane": 22}, "electron_mass_within_layers_mₑ": 9.6, "electron_density_of_states_mass_mₑ": 10, "effective_density_of_conduction_states_at_300_K_per_cm3": 8.5e+20, "conduction_bottom_at": "near k = (0.19, 0, −0.06)", "distance_to_the_next_conduction_band_eV": 0.0, "hole_mass_mₑ": 13, "hole_masses_by_direction_mₑ": {"at 5° from the normal to the bc plane": 6.3, "along b": 20, "at 5° from c": 36}, "hole_mass_within_layers_mₑ": 25, "hole_density_of_states_mass_mₑ": 15, "effective_density_of_valence_states_at_300_K_per_cm3": 1.4e+21, "valence_top_at": "near k = (0.32, 0, −0.39)", "distance_to_the_next_valence_band_eV": 0.0}, "ground_state": {"method": "r²SCAN+rVV10", "program": "dft", "energy_above_hull_meV_per_atom": 331, "magnetic_order": "none"}, "notes_on_the_results": {"notes": ["HSE06 puts the conduction bottom at Γ, so the electrons' masses may differ from these."], "on_the_method": {"known_error": "We have no test on bands as narrow as its electrons' and holes', whose masses depend strongly on the functional, and whose real carriers often hop as small polarons."}}, "run_times": {"this_property": ["r²SCAN+rVV10 single point with band energies, 6 runs (60 atoms, 20 k-points): from 9 s (bands at 2 k-points) to 77 s (bands at 320 k-points) on 16 vCPUs (AMD EPYC), summing to 4.6 min.", "BoltzTraP2, band interpolation and Boltzmann transport (60 atoms, 11 bands, 376 irreducible k-points): 5 s on 4 vCPUs (AMD EPYC).", "Together these used 74 vCPU-minutes."]}}